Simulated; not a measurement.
{"formula": "K3Ho3ZrSe8", "space_group": "R-3m", "property": "relaxed structure and formation energy", "method": {"name": "r²SCAN+rVV10", "program": "our DFT code"}, "notes": ["A learned potential took the relaxation's first steps, and DFT finished it. No distortion of lower symmetry was looked for, except any that an order of spins or orbitals brings, so the crystal may be unstable against one.", "The hull is built from a list of measured and predicted phases of these elements, in the same method. Most of those were relaxed by a learned potential and then loosely by DFT, which in a few left the potential's cell as it was.", "A label such as Se1 counts that element's sites, in the structure's order.", "Our list of phases has no other structure of this formula, so none was compared.", "Ho is calculated as trivalent, with its 4f electrons held in the core, so their moment and levels are left out. Its PAW file is pslibrary's, regenerated with an added f projector that was set by agreement with VASP.", "Holding 4f in the core leaves false steps in formation energy from one lanthanide to the next. The energy above the hull mostly cancels these steps. A frozen 4f shell overstates the lanthanides' contraction. In our r²SCAN tests against measured cells, insulators' volumes were typically 2% too large with Pr or Nd and 1 to 2% too small with Dy to Tm, against 0.5% too large with Y, La or Lu.", "The gap in r²SCAN+rVV10 is typically 20 to 30% too narrow, by our tests."], "structure": {"cell": {"a": 8.122, "c": 23.033}, "sites": [["K", "9d", 0.5, 0, 0.5], ["Ho", "9e", 0.5, 0, 0], ["Zr", "3a", 0, 0, 0], ["Se", "6c", 0, 0, 0.2645], ["Se", "18h", 0.1605, 0.8395, 0.0667]], "relaxed_in": "r²SCAN+rVV10", "before_relaxation": {"source": "a calculated one from the Alexandria database", "space_group": "R-3m", "cell": {"a": 8.208, "c": 23.511}, "sites": [["K", "9d", 0.5, 0, 0.5], ["Ho", "9e", 0.5, 0, 0], ["Zr", "3a", 0, 0, 0], ["Se", "6c", 0, 0, 0.2653], ["Se", "18h", 0.1601, 0.8399, 0.0657]]}}, "values": {"formation_energy_eV_per_atom": -1.951, "energy_above_hull_meV_per_atom": 8, "band_gap_eV": 1.69, "gap_is_direct": true, "least_direct_gap_eV": 1.69, "density_g_per_cm3": 5.05, "volume_Å3_per_atom": 29.24, "magnetic_order_without_4f_moments": "none", "dimensions_of_bonding": 3, "is_polar": false, "nearest_neighbours_Å": {"Zr–Se": 2.73, "Ho–Se": 2.83, "K–Se": 3.25}, "neighbours": {"K": "6 Se (2 at 3.25 and 4 at 3.26 Å) [KSe₆ octahedron, angles 74 to 106°]", "Ho": "6 Se (2 at 2.83 and 4 at 2.84 Å) [HoSe₆ octahedron, angles 84 to 96°]", "Zr": "6 Se at 2.73 Å [ZrSe₆ octahedron]", "Se1": "3 Ho at 2.83 Å and 3 K at 3.25 Å", "Se2": "1 Zr at 2.73 Å, 2 Ho at 2.84 Å and 2 K at 3.26 Å"}, "lowest_mixture_of_other_formulas": [{"formula": "KHoSe2", "space_group": "R-3m", "share_of_atoms": 0.8, "formation_energy_eV_per_atom": -2.055, "structure_is_by_analogy": true}, {"formula": "ZrSe2", "space_group": "P-3m1", "share_of_atoms": 0.2, "formation_energy_eV_per_atom": -1.57, "structure_is_from": "the Materials Project"}], "energy_above_that_mixture_meV_per_atom": 8}, "notes_on_the_results": {"notes": ["Through its 6 Se, Ho shares edges with 4 Ho and 2 Zr. Through its 6 Se, Zr shares edges with 6 Ho. That count leaves out K.", "The formation energy is relative to bcc K, hcp Ho (taken without spin, though weak 5d moments would lower that metal by about 20 meV per atom in r²SCAN with 4f frozen), ω-Zr (lower in r²SCAN+rVV10 than its usual form) and trigonal Se.", "No moments survive from a start with parallel spins.", "The band gap is direct, at Γ."], "on_the_method": {"known_error": "On compounds with a large volume per atom in our tests, it missed measured formation enthalpies by 0.06 eV per atom and volumes by 1.7% on average. Its competing phases and elements may have used any of our builds. Put on one zero, their energies agreed within 0.13 meV per atom in nine of ten, but about one magnetic run in fifty ended in another state."}}, "run_times": {"relaxation_and_ground_state": ["The learned potential PET-OMat, first guess at the structure, which DFT may not use (15 atoms): 11 s on 4 vCPUs (AMD EPYC).", "Our DFT code, r²SCAN+rVV10 single point, 2 runs (15 atoms): 17 s (25 k-points, spin-polarised) and 25 s (108 k-points) on 4 vCPUs (Intel Xeon).", "Our DFT code, r²SCAN+rVV10 relaxation (15 atoms, 25 k-points, 5 steps): 18 s on 16 vCPUs (Intel Xeon).", "Our DFT code, r²SCAN+rVV10 single point with band energies (15 atoms, 25 k-points, bands at 35 k-points): 8 s on 16 vCPUs (AMD EPYC).", "Our DFT code, r²SCAN+rVV10 single point with band energies (15 atoms, 25 k-points, bands at 3 k-points): 13 s on 4 vCPUs (Intel Xeon).", "Together these used 11 vCPU-minutes."]}}